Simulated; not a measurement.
{"formula": "VO(PO4)", "space_group": "P4/n", "property": "point defect", "of": {"defect": "Cl on O's site", "site": ["O", "2c", 0.25, 0.25, 0.7458]}, "method": {"name": "HSE06 supercell at one k-point, with the atoms held where r²SCAN+rVV10 left them after a search in PBEsol, and corrected for its size", "program": "VASP 6.6.1, with our DFT code for the band gap and the permittivities, and pydefect 0.10.1 for the correction", "known_error": "Twenty donors' levels were 0.13 eV from measured ones on average, but the eight deeper than 0.1 eV were 0.3 off and the worst 1.2."}, "notes": ["Charges from +1 to −1 were calculated, in a supercell of 84 atoms whose images lie 9.7 Å apart. There, at one mean-value k-point, away from Γ, VASP relaxed eleven defect structures with PBEsol, and then, with r²SCAN+rVV10, the best at each charge that the defect held. A relaxation stops, often at its first step in the second functional, once it is predicted to gain under 4 meV more in the first or 8 meV in the second, and that gain is counted. One that runs out of steps may have up to 50 meV left. The size correction (after Kumagai and Oba) uses a static permittivity of 3.8 to 18.3 by axis. Of two sites it is on the one that is lowest at a charge of +1, by 0.76 eV in PBEsol. Its other charges were started only there, and on another site its levels may differ.", "Each charge's spin was chosen at a k-point that splits degenerate levels, and in PBEsol unless another came close there, so a higher one may be the true one. Only the nearest neighbours are listed, so longer bonds may be left out.", "The remaining notes are on the crystal's structure and ground state.", "The gap in r²SCAN+rVV10 is typically 20 to 30% too narrow, by our tests."], "caution": "Some of these results are doubtful; see the notes after them.", "values": {"host_band_gap_eV": 3.1, "stable_charges": [1, 0, -1], "transition_levels": [{"charges": "+1/0", "above_valence_band_eV": 1.03, "below_conduction_band_eV": 2.07}, {"charges": "0/-1", "above_valence_band_eV": 1.99, "below_conduction_band_eV": 1.12}]}, "structure": {"origin_choice": 2, "cell": {"a": 6.16, "c": 4.156}, "sites": [["V", "2c", 0.25, 0.25, 0.1235], ["P", "2a", 0.25, 0.75, 0], ["O", "2c", 0.25, 0.25, 0.7458], ["O", "8g", 0.0486, 0.7272, 0.7845]], "relaxed_in": "r²SCAN+rVV10", "starting_structure": "a calculated one from the Materials Project"}, "ground_state": {"method": "r²SCAN+rVV10", "program": "our DFT code", "energy_above_hull_meV_per_atom": 21, "magnetic_order": "none"}, "notes_on_the_results": {"notes": ["VASP then ran HSE06 on three of the defect's structures and on the perfect cell, with the atoms held. Those are the states that were stable in r²SCAN or might become so, and the hybrid hasn't tested any other charge. The valence-band top is the perfect cell's highest level, moved by r²SCAN's step from its k-point to the true top, and the gap of 3.1 eV is HSE06's by our DFT code.", "As the Fermi level rises through the gap, the defect's charge goes from +1 to 0, then −1. (+1/0) lies 1.03 eV above the valence-band top and 2.07 eV below the conduction-band bottom. (0/−1) lies 1.99 eV above the valence-band top and 1.12 eV below the conduction-band bottom.", "Counting from the valence-band top, the study from r²SCAN+rVV10's energies, in the same gap, has (+1/0) at 1.56 eV.", "At a charge of +1, it has 1 V at 2.16 Å, where O had 1 V at 1.57 Å. At a charge of 0, with one unpaired electron and 75% of the atoms' spin on one V, it has 2 V at 2.25 to 2.60 Å, where O had 2 V at 1.57 to 2.59 Å. At a charge of −1, with two unpaired electrons and 89% of the atoms' spin on two V, it has 2 V at 2.35 to 2.55 Å and 1 O at 2.86 Å, where O had 2 V at 1.57 to 2.59 Å and 1 O at 2.87 Å.", "At a charge of −1, HSE06 leaves a force of 2.0 eV/Å, net of any in the perfect cell, on an atom, so that state might gain up to some tenths of an eV by relaxing.", "At a charge of −1 the extra electrons spread widely from each of the search's usual starting structures that settled in PBEsol, whose conduction band lies too low. So three distorted starting structures were relaxed again at a k-point where that band lies 0.09 eV higher. None gave a settled structure with those electrons localised in the gap. A DX centre isn't ruled out.", "In the study in r²SCAN, the last electron at a charge of −1 is bound hardly more deeply, if at all, than one that traps itself in the perfect crystal, which gains 0.54 eV with its self-interaction avoided. So it may belong or pass to the host, and that charge may not be stable. In such a compound of V, HSE06's gap may be too wide as well as too narrow, and the levels' depths err with it.", "The remaining notes are on the crystal's structure and ground state.", "The crystal lies 21 meV per atom above another structure of this formula, one from the Materials Project in space group P4/n too but with its atoms arranged differently."]}, "run_times": {"this_property": ["Our DFT code, r²SCAN single point, 2 runs (14 atoms): 7 s (54 k-points) and 11 s (216 k-points) on 4 vCPUs (AMD EPYC).", "Our DFT code, r²SCAN single point with band energies, 3 runs (14 atoms): from 6 s (54 k-points, bands at 6 k-points) to 12 s (54 k-points, bands at 67 k-points) on 4 vCPUs (AMD EPYC), summing to 28 s.", "Our DFT code, HSE06 single point with band energies (14 atoms, 54 k-points, bands at 1 k-point): 34 s on 16 vCPUs (AMD EPYC).", "Our DFT code, r²SCAN DFPT Γ-point phonons, permittivity and Born charges with their ground state (14 atoms, 90 k-points, further k-points of its own for the field's response): 34 s on 16 vCPUs (AMD EPYC).", "pydefect, finite-size charge corrections, 13 runs: 2 to 4 s each on 4 vCPUs, summing to 30 s.", "Its runs, timed or not, include those on the perfect crystal, and the semilocal search for the defect's structures."]}}